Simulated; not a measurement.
{"formula": "Hf4S", "space_group": "P2/c", "property": "optical response and colour of a metal", "method": {"name": "r²SCAN", "program": "dft", "known_error": "In our tests on 21 metals, its reflectance near 633 nm missed the measured one by 4 percentage points in the median, but by 19 to 28 in copper, TiN and AuAl₂, and in an earlier test by 38 in VN."}, "notes": ["The spectrum is that of independent particles, without local fields or spin–orbit coupling. The free electrons' damping isn't calculated, but taken as 0.1 eV. The transitions between bands are smeared by 0.1 eV, and their lifetimes, which would smooth peaks and dips, are left out.", "A reflectance is a flat surface's at normal incidence, and the colour is that of its mirror reflection in daylight. They and ε are means over polarisations. The film is free-standing and has that mean ε, and the sunlight is AM1.5G. The sphere is far smaller than the wavelength, and a value for a range is a mean over photon energy.", "The lowest plasmon is taken as the first energy at which ε₁ rises through zero with an ε₂ under 2, or under 5 if that zero is sharp. The strongest peak of energy loss can lie far higher. Over 8 eV ε₁ often grazes zero, so the plasmon can be many eV wide, and another zero could have counted. Its energy hasn't been tested against measurement."], "structure": {"cell": {"a": 5.532, "b": 6.617, "c": 5.776, "beta": 90.07}, "sites": [["Hf", "4g", 0.2785, 0.1124, 0.4148], ["Hf", "4g", 0.2872, 0.3667, 0.9151], ["S", "2e", 0, 0.3739, 0.25]], "relaxed_in": "r²SCAN", "starting_structure": "a calculated one from the Alexandria database"}, "values": {"unscreened_plasma_energy_of_free_electrons_eV": 2.62, "least_unscreened_plasma_energy_over_polarisations_eV": 2.38, "polarisation_of_plasmon_and_onset": "in the direction in which the crystal conducts best", "lowest_plasmon_eV": 17.04, "interband_onset_eV": null, "reflectance_percent": {"450 nm": 49, "550 nm": 54, "633 nm": 54, "650 nm": 54}, "permittivity_at_633_nm": {"ε1": 5.1, "ε2": 24}, "interband_ε2": {"0.5 eV": 26, "0.75 eV": 28, "1 eV": 25, "1.25 eV": 25, "1.5 eV": 27, "2 eV": 23, "3 eV": 13, "5 eV": 7.8}, "colour_CIELAB": {"L*": 78, "a*": -2, "b*": 4, "C*": 5}, "sunlight_absorbed_by_an_opaque_piece_percent": 47, "daylight_through_a_10_nm_film_percent": 20, "width_of_hyperbolic_range_eV": 0.0, "absorption_of_a_small_sphere_in_water_um2_per_um3": {"400 to 700 nm": 14, "700 to 1350 nm": 4.1}, "mean_interband_ε2_from_800_to_2500_nm": 26}, "ground_state": {"method": "r²SCAN", "program": "dft", "energy_above_hull_meV_per_atom": 77, "magnetic_order": "none"}, "notes_on_the_results": {"notes": ["The free electrons' plasma energy is 2.62 eV (3.0 at 9° from a, 2.5 nearly perpendicular to the ab plane and 2.4 along b). The plasmon is given for light polarised in the direction in which the crystal conducts best. That polarisation's ε₁ first rises through zero at 0.51 eV, but with an ε₂ of 38 that is too damped to count as a plasmon. The lowest zero that is sharp, or has little loss, is the plasmon at 17.04 eV.", "For light polarised in the direction in which the crystal conducts best, the ε₂ of the transitions between bands is already over 1 at 0.3 eV, the lowest energy that is looked at, so no onset is given. A clear window, in which it stays under 1 just above the plasmon, is looked for only where the plasmon lies under 5 eV.", "At 633 nm, depending on the polarisation, the reflectance runs from 52 to 55%, a contrast of 3 points.", "The absorption of a small sphere of it in water has no strong, clear peak between 0.5 and 5 eV, but rises to 59 μm² per μm³ by 5 eV. The sphere's plasmon needs ε₁ near −3.5 and a small ε₂.", "From 3.09 eV to 4.46 eV, ε₁ is negative for one polarisation and positive for another, and that is the widest of several such stretches. But to count as hyperbolic it has to be larger in size than ε₂ in both, and no such range is 0.05 eV wide. Within that stretch it comes nearest at 3.67 eV, where ε is −2.1 + 12i at 12° from c and 2.0 + 12i at 13° from a."]}, "run_times": {"this_property": ["r²SCAN single point with independent-particle optics (10 atoms, 300 k-points, 150-point k-mesh for the optics, 213 bands, k·p interpolation between the k-points): 55 s on 16 vCPUs (AMD EPYC)."]}}